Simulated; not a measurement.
{"formula": "RbIrTe2", "space_group": "R-3m", "property": "band gap", "method": {"name": "HSE06, without phonons or spin–orbit coupling, but for the values that name the coupling", "program": "dft", "known_error": "In our tests on nine compounds of Pd, Pt or Ir without moments, none an oxide, fluoride or chloride, HSE06 missed the measured gap by 0.3 eV on average, either way."}, "notes": ["In our tests on eight semiconductors of Ru or Ir, HSE06's gaps were 0.3 eV wider than measured on average, and r²SCAN's were the nearer in six.", "HSE06's band edges were sought on its k-mesh, at points where the ground state's bands lie at or near their edges, and where its own levels pointed to a narrower gap. So a place that symmetry doesn't fix is usually taken from those bands, and is only rough.", "The change that spin–orbit coupling makes to the gap is from HSE06 made self-consistent with it.", "Coordinates of k are in the reciprocal axes of the conventional cell."], "structure": {"cell": {"a": 4.116, "c": 23.638}, "sites": [["Rb", "3a", 0, 0, 0], ["Ir", "3b", 0, 0, 0.5], ["Te", "6c", 0, 0, 0.2206]], "relaxed_in": "r²SCAN+rVV10", "starting_structure": "a calculated one from the Alexandria database"}, "values": {"band_gap_eV": 1.58, "gap_type": "indirect", "valence_top_at": "near k = (0.14, 0.14, 0)", "conduction_bottom_at": "near k = (0.24, 0, 0.78)", "least_direct_gap_eV": 1.68, "least_direct_gap_at": "near k = (0.23, 0, 0.73)", "band_gap_with_spin_orbit_eV": 1.28, "least_direct_gap_with_spin_orbit_eV": 1.54}, "ground_state": {"method": "r²SCAN+rVV10", "program": "dft", "energy_above_hull_meV_per_atom": 57, "band_gap_eV": 1.09, "band_gap_with_spin_orbit_eV": 0.91, "magnetic_order": "none"}, "run_times": {"this_property": ["HSE06 single point with band energies, 3 runs (4 atoms): from 10 s (32 k-points, bands at 4 k-points) to 30 s (196 k-points, bands at 6 k-points) on 16 vCPUs (Intel Xeon), summing to 53 s.", "HSE06+SOC single point with band energies (4 atoms, 32 k-points, bands at 4 k-points): 67 s on 16 vCPUs (Intel Xeon).", "Together these used 32 vCPU-minutes."]}}